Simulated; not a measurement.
{"formula": "Fe2As3S", "space_group": "Pm", "property": "relaxed structure and formation energy", "method": {"name": "r²SCAN", "program": "dft", "known_error": "On magnetic metals in our tests, it missed measured formation enthalpies by 0.08 eV per atom and volumes by 2% on average. Its competing phases and elements may have used any of our builds. Put on one zero, their energies agreed within 0.13 meV per atom in nine of ten, but about one magnetic run in fifty ended in another state."}, "notes": ["A learned potential took the relaxation's first steps, and DFT finished it. No distortion of lower symmetry was looked for, except any that an order of spins or orbitals brings, so the crystal may be unstable against one.", "The hull is built from a list of measured and predicted phases of these elements, in the same method. Most of those were relaxed by a learned potential and then loosely by DFT, which in a few left the potential's cell as it was.", "In our tests the cohesive energies of 22 transition metals missed by 0.4 eV per atom on average, and a compound carries its elements' errors in proportion.", "The states at the Fermi level are averaged over about 0.1 eV.", "A label such as Fe1 counts that element's sites, in the structure's order.", "Our list of phases has no other structure of this formula, so none was compared.", "r²SCAN can give a metal moments that are too large, or that the real one lacks, and can choose the wrong order."], "values": {"formation_energy_eV_per_atom": -0.225, "energy_above_hull_meV_per_atom": 26, "cohesive_energy_eV_per_atom": 3.71, "band_gap_eV": 0.0, "states_at_fermi_level_per_eV_per_atom": 0.19, "unenhanced_sommerfeld_coefficient_mJ_per_K2_per_mol_of_atoms": 0.44, "density_g_per_cm3": 6.81, "volume_Å3_per_atom": 14.99, "magnetic_order": "ferrimagnetic", "kind_of_order_is_decided_in_this_method": true, "net_moment_μB_per_formula_unit": 0.18, "dimensions_of_bonding": 3, "is_polar": true, "nearest_neighbours_Å": {"Fe–S": 2.26, "Fe–As": 2.34}, "neighbours": {"Fe1": "2 S at 2.26 Å and 4 As (1 at 2.34, 1 at 2.35 and 2 at 2.40 Å) [FeS₂As₄ octahedron, angles 79 to 98°]", "Fe2": "1 S at 2.26 Å and 5 As at 2.36 Å [FeSAs₅ octahedron, angles 81 to 99°]", "As1": "3 Fe (1 at 2.35 and 2 at 2.36 Å) and 1 As at 2.41 Å", "As2": "3 Fe (1 at 2.34 and 2 at 2.36 Å) and 1 As at 2.41 Å", "As3": "3 Fe (1 at 2.36 and 2 at 2.40 Å) and 1 S at 2.48 Å", "S": "3 Fe at 2.26 Å and 1 As at 2.48 Å"}, "shortest_distances_of_other_pairs_Å": {"Fe–Fe": 3.06}, "lowest_mixture_of_other_formulas": [{"formula": "FeAs2", "space_group": "Pnnm", "share_of_atoms": 0.5, "formation_energy_eV_per_atom": -0.134, "structure_is_from": "the Materials Project"}, {"formula": "FeS", "space_group": "P4/nmm", "share_of_atoms": 0.333, "formation_energy_eV_per_atom": -0.55, "structure_is_from": "the Materials Project"}, {"formula": "As", "share_of_atoms": 0.167}], "energy_above_that_mixture_meV_per_atom": 26}, "structure": {"cell": {"a": 5.038, "b": 3.057, "c": 5.84, "beta": 91.27}, "sites": [["Fe", "1a", 0, 0, 0], ["Fe", "1b", 0.4765, 0.5, 0.4826], ["As", "1a", 0.1668, 0, 0.6281], ["As", "1a", 0.7989, 0, 0.3564], ["As", "1b", 0.6709, 0.5, 0.8546], ["S", "1b", 0.2989, 0.5, 0.1247]], "relaxed_in": "r²SCAN", "before_relaxation": {"source": "a calculated one from the Open Quantum Materials Database", "space_group": "Pm", "cell": {"a": 5.107, "b": 3.01, "c": 5.855, "beta": 91.43}, "sites": [["Fe", "1a", 0, 0, 0], ["Fe", "1b", 0.4747, 0.5, 0.4809], ["As", "1a", 0.1654, 0, 0.6303], ["As", "1a", 0.7972, 0, 0.3535], ["As", "1b", 0.6688, 0.5, 0.8509], ["S", "1b", 0.2958, 0.5, 0.1265]]}}, "notes_on_the_results": {"notes": ["The formation energy is relative to ferromagnetic bcc Fe, black As (not its usual form) and orthorhombic S₈.", "Its electrons could fill whole bands, but these overlap the next by at least 1.84 eV."]}, "run_times": {"relaxation_and_ground_state": ["The learned potential PET-OMat, first guess at the structure, which DFT may not use (6 atoms): 9 s on 4 vCPUs (AMD EPYC).", "r²SCAN single point, 11 runs (6 atoms): from 11 s (360 k-points, light settings) to 28 s (336 k-points, spin-polarised, light settings) on 4 vCPUs (AMD EPYC), summing to 3.8 min.", "r²SCAN single point, 20 runs (spin-polarised): from 9 s (12 atoms, 180 k-points, light settings) to 29 s (12 atoms, 500 k-points) on 16 vCPUs, summing to 5.7 min.", "r²SCAN relaxation, 8 runs (spin-polarised): from 19 s (6 atoms, 420 k-points, 6 steps) to 58 s (12 atoms, 245 k-points, 7 steps) on 16 vCPUs (AMD EPYC), summing to 4.4 min.", "r²SCAN single point with band energies (6 atoms, 1,000 k-points, bands at 620 k-points, spin-polarised): 32 s on 16 vCPUs (AMD EPYC).", "Together these used 3.1 vCPU-hours."]}}